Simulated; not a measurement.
{"formula": "C6H22Cl7N4Rh", "space_group": "C2/c", "property": "refractive index and optical absorption", "method": {"name": "r²SCAN+rVV10 by independent particles, moved to HSE06's gap, without excitons, local fields, phonons or spin–orbit coupling", "program": "dft", "known_error": "In our tests on three crystals of molecules or rare-gas atoms the refractive index was 6 to 9% too high, partly because their relaxed cells are denser than the measured ones."}, "notes": ["If this gap lies between the filled and the empty d levels of Rh, excitations within that shell can absorb light far below it.", "The onsets rest on HSE06's gap, which is too narrow in such crystals, and leave out excitons, which lower a real edge and so take back much of that error, or reverse it. In our two tests, that gap lay 0.3 and 0.4 eV above the measured edge of absorption.", "Coordinates of k are in the reciprocal axes of the conventional cell.", "The remaining notes are on the crystal's structure and ground state.", "In a crystal of molecules, the gap in r²SCAN+rVV10 was typically 35 to 45% narrower than by G₀W₀ in our tests."], "caution": "Some of these results are doubtful; see the notes after them.", "structure": {"cell": {"a": 16.648, "b": 8.762, "c": 12.192, "beta": 108.88}, "sites": [["N", "8f", 0.0831, 0.1449, 0.5012], ["N", "8f", 0.138, 0.4972, 0.6853], ["H", "8f", 0.0296, 0.1464, 0.9553], ["H", "8f", 0.0328, 0.4052, 0.5592], ["H", "8f", 0.0519, 0.0207, 0.6288], ["H", "8f", 0.0528, 0.2021, 0.4236], ["H", "8f", 0.0625, 0.3117, 0.6952], ["H", "8f", 0.1026, 0.4316, 0.2197], ["H", "8f", 0.1215, 0.0648, 0.4788], ["H", "8f", 0.1556, 0.4422, 0.1243], ["H", "8f", 0.1802, 0.1831, 0.6583], ["H", "8f", 0.1777, 0.3119, 0.5436], ["H", "8f", 0.1922, 0.4634, 0.7509], ["Rh", "4c", 0.25, 0.25, 0], ["C", "8f", 0.0192, 0.0644, 0.5419], ["C", "8f", 0.0865, 0.3633, 0.6306], ["C", "8f", 0.1394, 0.2517, 0.5874], ["Cl", "4e", 0, 0.2902, 0.25], ["Cl", "8f", 0.1289, 0.4054, 0.9305], ["Cl", "8f", 0.1789, 0.0561, 0.871], ["Cl", "8f", 0.1954, 0.1523, 0.141]], "relaxed_in": "r²SCAN+rVV10", "starting_structure": "a measured one from the Crystallography Open Database"}, "values": {"refractive_index_at_long_wavelengths": 1.74, "electronic_permittivity": 3.04, "refractive_index_at_589_nm": 1.78, "refractive_index_at_589_nm_by_polarisation": {"at 8° from a": 1.77, "along b": 1.77, "nearly perpendicular to the ab plane": 1.79}, "birefringence_at_long_wavelengths": 0.015, "birefringence_at_589_nm": 0.017, "abbe_number": 30, "onset_of_direct_absorption_at_1_per_μm_eV": 3.89, "onset_above_band_gap_eV": 0.27, "onset_of_direct_absorption_at_10_per_μm_eV": 4.89, "direct_absorption_at_589_nm_per_μm": 0, "efficiency_of_an_ideal_solar_cell_0.5_μm_thick_by_direct_absorption_percent": 0.2}, "ground_state": {"method": "r²SCAN+rVV10", "program": "dft", "energy_above_hull_meV_per_atom": 85, "magnetic_order": "none"}, "notes_on_the_results": {"notes": ["Every transition is moved up by 1.38 eV, which makes the least direct gap 3.61 eV, as in HSE06. That is also its band gap.", "The transition across r²SCAN+rVV10's least direct gap, at the zone-boundary point k = (1, 0, 0), is forbidden or nearly so: its Kane energy 2|p|²/m is under 0.01 eV. The first transition at that point whose mean Kane energy is 1 eV or more lies 1.39 eV higher.", "Some polarisation reaches 1 per μm at 3.80 eV, but from 4.22 to 4.71 eV none does, and only at 4.87 eV do they all. The first polarisation lies at 7° from c and the last perpendicular to the bc plane, 81° apart. In between, the strongest absorption falls back to 0.00 per μm, at 4.56 eV.", "Up to 11 eV, the mean ε₂, smoothed by 0.1 eV, has peaks of 3.4 at 5.3 eV, 3.6 at 6.9 eV and 1.5 at 8.7 eV.", "Spin–orbit coupling, which is left out, narrows the band gap by 0.08 eV, and may move the onsets by as much.", "A weaker band lies below the main absorption, and the onset at 1 per μm may be either's."]}, "run_times": {"this_property": ["HSE06 single point with band energies (80 atoms, 15 k-points, bands at 6 k-points): 89 s on 32 vCPUs (Intel Xeon).", "r²SCAN+rVV10 single point with independent-particle optics (80 atoms, 30 k-points, 341 bands, k·p interpolation between the k-points): 86 s on 16 vCPUs (Intel Xeon).", "r²SCAN+rVV10 single point with independent-particle optics (80 atoms, 30 k-points, 1 k-point for the optics, 115 empty bands): 70 s on 16 vCPUs (Intel Xeon).", "Together these used 89 vCPU-minutes."]}}